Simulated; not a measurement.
{"formula": "RbAmPo2", "space_group": "R-3m", "property": "altermagnetism and spin splitting", "method": {"name": "r²SCAN+rVV10", "program": "dft", "known_error": "Its classing of a given order agreed with a second analysis for all 137 antiferromagnets in our tests, so it is as sure as the calculated order and structure."}, "notes": ["These values belong to the calculated collinear order, which may well not be the real one, and another order would have others.", "The values leave out spin–orbit coupling.", "The remaining notes are on the crystal's structure and ground state.", "Nearly all the compounds of Am and Po from which the hull is built are copies of like elements' compounds, so a missing competing phase is likelier than usual.", "A partly filled 5f shell has several states in r²SCAN, and a calculation can end in one that is up to 0.1 eV per atom above the lowest, with another gap and another ranking of the magnetic orders. In our tests, r²SCAN's volumes for metals with moments on americium ran from 4 to 15% too large. In our tests against measurement, r²SCAN bound trivalent americium too weakly, by about 0.8 eV for each Am atom, and tetravalent by 0.4. So it can make americium divalent where it really isn't.", "The moments on americium are the spins alone, without the orbital moment. In trivalent americium, the usual kind, the orbital moment cancels the spin, so americium may really have no moment.", "DFT can miss strong correlation in the 5f bands of americium, so the real states at the Fermi level may be quite different.", "r²SCAN+rVV10 can give a metal moments that are too large, or that the real one lacks, and can choose the wrong order."], "caution": "The crystal's structure or ground state is in some doubt; see the notes after the results.", "structure": {"cell": {"a": 4.722, "c": 25.596}, "sites": [["Rb", "3a", 0, 0, 0], ["Am", "3b", 0, 0, 0.5], ["Po", "6c", 0, 0, 0.2352]], "relaxed_in": "r²SCAN+rVV10", "starting_structure": "a guess, made by putting other elements into another crystal's structure, with its cell estimated from like compounds, by learned potentials and a fit to DFT's volumes"}, "values": {"is_altermagnet": false, "largest_spin_moment_within_a_sphere_μB": 6.33}, "ground_state": {"method": "r²SCAN+rVV10", "program": "dft", "energy_above_hull_meV_per_atom": 12, "magnetic_order": "antiferromagnetic", "kind_of_order_is_decided_in_this_method": false}, "notes_on_the_results": {"notes": ["In the calculated order, spins are parallel out to 8.18 Å, and opposed in all of the Am–Am pairs at 8.96 Å and in none at 9.44 Å. The real crystal's pattern can be another.", "It isn't an altermagnet, since a translation takes one spin's atoms to the other's, which makes the two spins' bands the same at every k-point. None of the orders that were searched is one.", "The remaining notes are on the crystal's structure and ground state.", "The magnetic order is undecided, since the lowest states are too close to rank with confidence."]}}